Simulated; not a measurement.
{"formula": "GeSi2As3", "space_group": "C2/m", "property": "point defect", "of": {"defect": "As vacancy", "site": ["As", "4i", 0.3426, 0, 0.9507]}, "method": {"name": "r²SCAN+rVV10 supercell at one k-point, searched from several starting structures in PBEsol, corrected for its size, and set against HSE06's band edges", "program": "VASP 6.6.1, with our DFT code for the band edges and the permittivity, and pydefect 0.10.1 for the correction"}, "notes": ["Charges from +3 to −3 were calculated, in a supercell of 48 atoms whose images lie 9.8 Å apart. There, at one mean-value k-point, away from Γ, VASP relaxed 21 defect structures with PBEsol, and then, with r²SCAN+rVV10, the best at each charge that the defect held. A relaxation stops, often at its first step in the second functional, once it is predicted to gain under 4 meV more in the first or 8 meV in the second, and that gain is counted. One that runs out of steps may have up to 50 meV left. The size correction (after Kumagai and Oba) uses a static permittivity of 8.8 to 12.5 by axis. Of three sites it is on the one that is lowest at a charge of +1, by 0.34 and 0.59 eV in PBEsol. Its other charges were started only there, and on another site its levels may differ."], "caution": "Some of these results are doubtful; see the notes after them.", "values": {"host_band_gap_eV": 1.25, "stable_charges": [0, -1, -2], "further_charges_may_be_stable": true, "transition_levels": [{"charges": "0/-1", "above_valence_band_eV": 0.15, "below_conduction_band_eV": 1.1, "kind": "probably a shallow acceptor"}, {"charges": "-1/-2", "above_valence_band_eV": 1.21, "below_conduction_band_eV": 0.04}], "formation_energy_with_fermi_level_at_valence_band_top_eV": {"0": 2.35, "-1": 2.5, "-2": 3.71, "-3": 5.15}, "formation_energy_with_fermi_level_in_mid_gap_eV": 1.87, "growth_for_these_energies": {"favours_the_defect": "most", "chemical_potentials_from_elements_at_0_K_eV": {"As": -0.12}, "in_equilibrium_with": ["elemental Ge", "solid SiAs (structure by analogy)"]}, "opposite_growth": {"chemical_potentials_from_elements_at_0_K_eV": {"As": -0.08}, "in_equilibrium_with": ["solid GeAs from the Materials Project", "solid SiAs₂ from the Materials Project"], "adds_to_formation_energy_eV": 0.04}, "unpaired_electrons": {"0": 1, "-1": 0, "-2": 1}}, "structure": {"cell": {"a": 16.132, "b": 3.707, "c": 9.63, "beta": 105.05}, "sites": [["Ge", "4i", 0.0682, 0, 0.0923], ["Si", "4i", 0.262, 0, 0.7066], ["Si", "4i", 0.3683, 0, 0.582], ["As", "4i", 0.0388, 0, 0.3325], ["As", "4i", 0.3344, 0, 0.3269], ["As", "4i", 0.3426, 0, 0.9507]], "relaxed_in": "r²SCAN+rVV10", "starting_structure": "a calculated one from the Open Quantum Materials Database"}, "ground_state": {"method": "r²SCAN+rVV10", "program": "our DFT code", "energy_above_hull_meV_per_atom": 0, "magnetic_order": "none"}, "notes_on_the_results": {"notes": ["Aligned by the mean electrostatic potential, HSE06's valence-band top lies 0.15 eV below r²SCAN+rVV10's, and its conduction-band bottom 0.21 eV above r²SCAN+rVV10's, whose gap is 0.90 eV with the supercell's settings. Unless it is said below, a deep level stays put while those edges move, so its depth changes by that edge's shift.", "At a charge of 0 the hole has a wide orbital made of the band's own states, so that hole's energy is counted from the valence-band top, and moves with it from r²SCAN to HSE06.", "At a charge of 0, with one unpaired electron and 37% of the atoms' spin on two Ge and one As, its nearest Si (at first 2.37 Å away) moves about 0.3 Å inwards, and its 2 nearest Ge (at first 2.45 Å away) move about 0.25 Å inwards, and one Ge and one Si have formed a bond of 2.76 Å. At a charge of −1, its nearest Si (at first 2.37 Å away) moves about 0.4 Å inwards, and its 2 nearest Ge (at first 2.45 Å away) move about 0.3 Å inwards, and 3 atoms have between them formed 2 Ge–Si bonds of 2.69 to 2.73 Å. At a charge of −2, with one unpaired electron and 41% of the atoms' spin on one Si and one Ge, its nearest Si (at first 2.37 Å away) moves about 0.25 Å inwards, and its 2 nearest Ge (at first 2.45 Å away) move about 0.45 Å inwards.", "That near the conduction-band bottom, and at so high a charge, (−1/−2) may not lie in the gap at all, given the error of the correction for the cell's size.", "The charge +1 would be stable if its energy weren't taken to move with the valence-band top from r²SCAN to HSE06. In our runs HSE06 gave about two thirds of such defects a positive charge, so any level near that band may be wrong, and +1 may be stable.", "With the Fermi level at the valence-band top, the formation energy is 2.51 eV at a charge of +1. By these runs that charge is never stable, and in a larger cell the defect may not keep it.", "The level (0/−1) is probably shallow, since nearly all of its depth is the correction for the cell's size. At a charge of −3, where it isn't stable, the last carriers may be the band's own, which only so small a cell holds near the defect. The size correction reaches 1.8 eV, so the energy at a charge of −3 is less sure. The level (−1/−2) lies inside r²SCAN's own conduction band, and would leave the gap if it moved with that edge to HSE06's.", "The remaining notes are on the crystal's structure and ground state.", "At its size, the gap in r²SCAN+rVV10 is typically 20 to 40% too narrow, by our tests, and can be under half the real one."], "on_the_method": {"known_error": "This sort of defect wasn't checked systematically, but donors' levels deeper than 0.1 eV were 0.4 eV from measured ones on average, and anion vacancies' 0.6 eV; formation energies were 0.5 eV off for Schottky and Frenkel pairs, nearly all in halides, and a like calculation of neutral oxygen vacancies was 0.8 eV off."}}, "run_times": {"this_property": ["Our DFT code, r²SCAN single point, 2 runs (12 atoms): 7 s (36 k-points) and 13 s (144 k-points) on 4 vCPUs (AMD EPYC).", "Our DFT code, r²SCAN single point with band energies (12 atoms, 36 k-points, bands at 90 k-points): 5 s on 16 vCPUs (AMD EPYC).", "Our DFT code, r²SCAN single point with band energies, 2 runs (12 atoms, 36 k-points): 13 s (bands at 32 k-points) and 16 s (bands at 45 k-points) on 4 vCPUs (AMD EPYC).", "Our DFT code, HSE06 single point with band energies (12 atoms, 60 k-points, bands at 4 k-points): 2.5 min on 16 vCPUs (AMD EPYC).", "Our DFT code, r²SCAN single point with band energies (12 atoms, 81 k-points, bands at 4 k-points): 12 s on 4 vCPUs (AMD EPYC).", "Our DFT code, r²SCAN DFPT Γ-point phonons, permittivity and Born charges with their ground state (12 atoms, 96 k-points, further k-points of its own for the field's response): 1.9 min on 16 vCPUs (AMD EPYC).", "pydefect, finite-size charge corrections, 23 runs: 2 to 4 s each on 4 vCPUs, summing to 50 s.", "Its runs, timed or not, include those on the perfect crystal, and any on an element, but not those behind its hull of competing phases."]}}